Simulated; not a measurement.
{"formula": "AuAlTe2", "space_group": "Pccm", "property": "Seebeck coefficient against doping and temperature", "of": {"carriers": "holes"}, "method": {"name": "Boltzmann equation at a constant relaxation time, on r²SCAN's bands with spin–orbit coupling and without rVV10", "program": "The DFT code and BoltzTraP2 26.3.1", "known_error": "In our only tests with gaps over 1 eV in r²SCAN, on three oxides and TiCoSb, whose gaps reach 2.2 eV, it fell short of all 14 measured coefficients, typically by a third."}, "notes": ["BoltzTraP2 interpolated the bands from 164 k-points that symmetry leaves distinct, and misses further points near the edges by about 1 meV.", "Each mass is that of one parabolic band with as many holes and the same conductivity or Seebeck coefficient.", "The values without an axis are for grains of all orientations side by side.", "While one sign of carrier conducts, the coefficient depends on how the relaxation time changes with energy, and not on its length. The second set of values has scattering in proportion to the density of states, which in doped crystals missed measurements by more, nearly always falling short, and sometimes had the wrong sign.", "Doping only moves the Fermi level in the static crystal's bands, which is crude at 10²¹ per cm³. Phonon drag and polarons are left out, and whether the crystal can be so doped or so heated isn't calculated.", "The remaining notes are on the crystal's structure and ground state.", "Without spin–orbit coupling, a narrow gap in r²SCAN+rVV10 of a compound of Sb, Te, Hg or Tl can be too wide as well as too narrow.", "With spin–orbit coupling a gap in r²SCAN+rVV10 is usually too narrow, so it needn't be nearer the real one than the gap without."], "caution": "Some of these results are doubtful; see the notes after them.", "values": {"net_doping_per_cm3": [1e+18, 1e+19, 1e+20, 1e+21], "seebeck_coefficient_microvolt_per_K": {"300 K": [418, 227, 82, 38], "600 K": [526, 331, 165, 70], "900 K": [600, 410, 230, 96]}, "seebeck_coefficient_with_scattering_by_density_of_states_microvolt_per_K": {"300 K": [362, 175, 40, 3], "600 K": [452, 258, 86, 11], "900 K": [498, 314, 132, 22]}, "seebeck_coefficient_by_axis_microvolt_per_K": {"a": {"300 K": [415, 224, 76, 20], "600 K": [511, 316, 143, 39], "900 K": [570, 379, 195, 60]}, "b": {"300 K": [425, 234, 89, 34], "600 K": [535, 340, 170, 58], "900 K": [594, 411, 228, 79]}, "c": {"300 K": [417, 226, 82, 44], "600 K": [531, 337, 174, 80], "900 K": [615, 423, 245, 109]}}, "conductivity_over_relaxation_time_1e18_per_ohm_m_s": {"300 K": [0.054, 0.53, 4.7, 39], "600 K": [0.049, 0.48, 4.5, 36], "900 K": [0.044, 0.44, 4.2, 33]}, "conductivity_over_relaxation_time_by_axis_1e18_per_ohm_m_s": {"a": {"300 K": [0.049, 0.48, 4.0, 20], "600 K": [0.041, 0.41, 3.6, 18], "900 K": [0.034, 0.33, 3.0, 16]}, "b": {"300 K": [0.025, 0.25, 2.4, 21], "600 K": [0.024, 0.24, 2.3, 18], "900 K": [0.023, 0.22, 2.2, 16]}, "c": {"300 K": [0.089, 0.88, 7.7, 77], "600 K": [0.081, 0.8, 7.6, 72], "900 K": [0.076, 0.76, 7.4, 67]}}, "undoped_seebeck_coefficient_microvolt_per_K": {"600 K": -201, "900 K": -131}, "undoped_seebeck_coefficient_with_scattering_by_density_of_states_microvolt_per_K": {"600 K": -531, "900 K": -396}, "undoped_seebeck_coefficient_by_axis_microvolt_per_K": {"a": {"600 K": -5, "900 K": -64}, "b": {"600 K": -587, "900 K": -413}, "c": {"600 K": -53, "900 K": 17}}, "undoped_conductivity_over_relaxation_time_1e18_per_ohm_m_s": {"600 K": 9e-05, "900 K": 0.0054}, "undoped_conductivity_over_relaxation_time_by_axis_1e18_per_ohm_m_s": {"a": {"600 K": 6.2e-05, "900 K": 0.0036}, "b": {"600 K": 8e-05, "900 K": 0.0049}, "c": {"600 K": 0.00013, "900 K": 0.0077}}, "undoped_carriers_of_each_sign_per_cm3": {"600 K": 720000000000000.0, "900 K": 4.8e+16}, "fermi_level_below_the_valence_band_top_eV": {"300 K": [-0.06, 0.01, 0.12, 0.38], "600 K": [-0.18, -0.06, 0.1, 0.37], "900 K": [-0.33, -0.15, 0.05, 0.34]}, "conductivity_mass_in_electron_masses": {"300 K": [0.52, 0.53, 0.6, 0.72], "600 K": [0.58, 0.58, 0.63, 0.78], "900 K": [0.64, 0.65, 0.68, 0.86]}, "seebeck_mass_in_electron_masses": {"300 K": [0.56, 0.56, 0.61, 1.3], "600 K": [0.64, 0.65, 0.76, 1.2], "900 K": [0.8, 0.81, 0.89, 1.1]}, "highest_power_factor_over_relaxation_time_1e10_W_per_m_K2_s": {"300 K": 7.7, "600 K": 21, "900 K": 34}, "doping_at_that_power_factor_per_cm3": {"300 K": 5e+20, "600 K": 6e+20, "900 K": 6e+20}, "seebeck_coefficient_at_that_power_factor_microvolt_per_K": {"300 K": 58, "600 K": 97, "900 K": 129}, "with_a_coefficient_of_at_least_100_microvolt_per_K": {"highest_power_factor_over_relaxation_time_1e10_W_per_m_K2_s": {"300 K": 3.3, "600 K": 21}, "doping_at_that_power_factor_per_cm3": {"300 K": 4e+19, "600 K": 5e+20}, "seebeck_coefficient_at_that_power_factor_microvolt_per_K": {"300 K": 128, "600 K": 100}}, "gap_of_these_bands_eV": 1.07}, "structure": {"cell": {"a": 5.292, "b": 7.152, "c": 6.552}, "sites": [["Au", "2a", 0, 0, 0], ["Al", "2g", 0, 0.5, 0.25], ["Te", "4q", 0.2814, 0.2955, 0]], "relaxed_in": "r²SCAN+rVV10", "starting_structure": "a calculated one from the Alexandria database"}, "ground_state": {"method": "r²SCAN+rVV10", "program": "dft", "energy_above_hull_meV_per_atom": 32, "magnetic_order": "none"}, "notes_on_the_results": {"notes": ["The bands have a gap of 1.07 eV, against a gap of 1.19 eV without spin–orbit coupling.", "Within 0.3 eV of their top, the valence bands have maxima at the zone-boundary point k = (0, 0.5, 0) (one valley) and at the zone-boundary point k = (0.5, 0, 0) (one valley, 0.25 eV lower). Here k is in the reciprocal axes of the conventional cell. Valleys with a barrier of under 15 meV between them count as one.", "The undoped values hang on the gap, and the coefficient above all on the assumption that electrons and holes have the same relaxation time. At 600 and 900 K they hold only for a perfect crystal, since a real one's defects can outnumber so few carriers. At 600 K the coefficient can be tens of μV/K off, since the sums count no state over 18 kT from the Fermi level. At 300 K the gap is too wide for the sums to give them.", "The highest power factor is sought among the dopings of 10¹⁷ to 10²¹ per cm³ that give the coefficient the carriers' own sign, and leave the Fermi level within 0.5 eV of the gap. At 300 and 600 K its coefficient is under 100 μV/K in size, so the carriers' own conduction of heat would leave a poor thermoelectric.", "The remaining notes are on the crystal's structure and ground state.", "Another structure of this formula, one from OQMD in space group Ibam, lies 24 meV per atom below the crystal."]}, "run_times": {"this_property": ["r²SCAN single point, 2 runs (8 atoms): 11 s (48 k-points) and 13 s (160 k-points) on 4 vCPUs (AMD EPYC).", "r²SCAN single point with band energies, 3 runs (8 atoms, 48 k-points): from 7 s (bands at 8 k-points) to 13 s (bands at 72 k-points) on 4 vCPUs (AMD EPYC), summing to 28 s.", "r²SCAN+SOC single point with band energies, 3 runs (8 atoms, 48 k-points): from 8 s (bands at 39 k-points) to 30 s (bands at 88 k-points) on 16 vCPUs, summing to 63 s.", "BoltzTraP2, band interpolation and Boltzmann transport (8 atoms, 7 bands, 164 irreducible k-points): 3 s on 4 vCPUs (AMD EPYC).", "BoltzTraP2, band interpolation and search for valleys (8 atoms, 7 bands, 164 irreducible k-points): 3 s on 4 vCPUs (AMD EPYC).", "Together these used 21 vCPU-minutes."]}}